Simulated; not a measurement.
{"formula": "Ti3AlC2", "space_group": "P6_3/mmc", "property": "the optical frequencies, with the atoms that move in each", "method": {"name": "lattice dynamics at Γ, starting from the crystal as relaxed in r²SCAN+D4", "program": "our DFT code", "run_in": "r²SCAN+D4", "as_run": ["Our DFT code calculated the vibrations at Γ from displacements in r²SCAN+D4, for the relaxed crystal."], "in_general": "The harmonic frequencies at the zone centre of the primitive cell are calculated in the ground state's own method and magnetic order, for a metal or an insulator. They leave out the longitudinal shift, anharmonicity and the rest of the zone, so they can't show that a crystal is stable. Against 15 or more crystals' measurements, r²SCAN's and HSE06's highest frequency was typically 2 or 3% off, more if soft. Our DFT code gives the force constants, or VASP the forces on displaced atoms, from which our own scripts take them. The scripts impose the crystal's symmetry and the acoustic sum rule, and find the modes."}, "notes": ["Our DFT code calculated the vibrations at Γ from displacements in r²SCAN+D4, for the relaxed crystal."], "values": {"lowest_optical_vibration_at_Γ_in_cm⁻¹": 78, "highest_vibration_at_Γ_without_the_longitudinal_shift_in_cm⁻¹": 677}, "structure": {"cell": {"a": 3.062, "c": 18.582}, "sites": [["Ti", "2a", 0, 0, 0], ["Ti", "4f", "1/3", "2/3", 0.1273], ["Al", "2b", 0, 0, 0.25], ["C", "4f", "1/3", "2/3", 0.5695]], "relaxed_in": "r²SCAN+D4", "starting_structure": "a calculated one from the Materials Project"}, "notes_on_the_results": {"notes": ["Optical vibrations at Γ in cm⁻¹, each with the element that has the largest share of its kinetic energy: 78 (×2, 86% Ti), 119 (87% Ti), 129 (×2, 62% Al), 172 (×2, 84% Al), 186 (×2, 92% Ti), 203 (51% Ti), 205 (×2, 57% Ti), 278 (93% Ti), 283 (×2, 100% Ti), 284 (×2, 98% Ti), 295 (75% Al), 352 (55% Al), 402 (96% Ti), 418 (84% Ti), 551 (83% C), 561 (83% C), 631 (×2, 92% C), 631 (×2, 85% C), 632 (×2, 92% C), 633 (×2, 86% C), 673 (93% C), 677 (93% C).", "Each element's frequency in cm⁻¹, if one of its atoms moved in every primitive cell, all in step, with the other atoms held, as a root mean square over sites and directions: Ti 286, Al 215 and C 594. That leaves out the forces between an atom and its own copies, the nearest 3.1 Å away, so an atom that moved alone could be far faster. The root mean square of all the frequencies at Γ, with the three acoustic ones as zero, is 408 cm⁻¹."]}, "run_times": {"this_calculation": ["Our DFT code, r²SCAN+D4 finite-difference Γ-point phonons with their ground state (12 atoms, 768 k-points): 2.8 min on 16 vCPUs (Intel Xeon)."]}}